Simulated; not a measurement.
{"formula": "Na2NpTaN4", "space_group": "P2/m", "property": "orbital make-up of the electronic states", "method": {"name": "r²SCAN, with Löwdin's projections of the states", "program": "our DFT code", "known_error": "In our tests on 61 crystals, our DFT code and VASP agreed within 0.05 eV on a centre and 1 point on a share nine times in ten, but another choice of orbitals often changes a share by 10 to 60% of itself, and typically moves a centre by 0.1 eV, or by 0.3 for an early metal's d and 0.7 for a metal's p."}, "notes": ["Our DFT code projects the states on free atoms' orbitals, made orthogonal by Löwdin's method, and our own script averages over energy, so counts and shares are approximate.", "A shell's centre is the mean energy of the middle 80% of its filled states, over all its element's atoms, and its marks are the means around their 10% and 90% points. Its count includes its share of the bonds, so a formally empty shell has one too.", "What a shell has below the lowest energy that is counted, as in the 2s bands of N, O and F, is left out, so its count can be short.", "Energies are from the valence-band top, and states are counted down to −12 eV. A shell may have gaps between its marks, so its centre is a mean and needn't be a level. Weight in a distant band can pull a mark far out, and the centre too.", "In reality the 5f states of Np are much changed by spin–orbit coupling and by correlation, which are left out, so their figures are only a rough guide.", "The shares of the highest filled and the lowest empty state are means over any states that are degenerate with them. Those within 0.3 eV can differ, since a flatter band nearby can outweigh that state.", "The rest of the states lies in shells that aren't named, such as most elements' outer s, or in no orbital, as between the atoms. Most metals' empty p shells aren't projected on, so their neighbours' counts and shares take in part of that weight.", "The d shell of Np is wide enough to take in part of the neighbours' states, so its weight in the filled states can be too high.", "These states are calculated without spin–orbit coupling, which would split Ta 5d.", "The remaining notes are on the crystal's structure and ground state.", "A partly filled 5f shell has several states in r²SCAN, and a calculation can end in one that is up to 0.1 eV per atom above the lowest, with another gap and another ranking of the magnetic orders.", "The ground state's moments on neptunium are the spins alone, without the orbital moments that spin–orbit coupling brings. The real moments on neptunium, and their order, may be quite different, or they may vanish.", "r²SCAN puts the filled 5f levels of neptunium too high and the empty ones too low, so the real gap may be much wider than r²SCAN's.", "r²SCAN can choose the wrong magnetic order, or give one to a crystal that really has none."], "structure": {"cell": {"a": 5.693, "b": 3.286, "c": 5.933, "beta": 107.67}, "sites": [["Na", "1a", 0, 0, 0], ["Na", "1e", 0.5, 0.5, 0], ["Np", "1f", 0, 0.5, 0.5], ["Ta", "1g", 0.5, 0, 0.5], ["N", "2m", 0.2519, 0, 0.6937], ["N", "2n", 0.278, 0.5, 0.3123]], "relaxed_in": "r²SCAN", "starting_structure": "a calculated one from the Alexandria database"}, "values": {"filled_shells": {"Np 6d": {"electrons_per_atom": 1.7, "centre_eV": -4.12, "lower_mark_eV": -5.6, "upper_mark_eV": -2.4}, "Np 5f": {"electrons_per_atom": 3.8, "centre_eV": -1.5, "lower_mark_eV": -3.6, "upper_mark_eV": -0.2}, "Ta 5d": {"electrons_per_atom": 2.6, "centre_eV": -4.23, "lower_mark_eV": -5.4, "upper_mark_eV": -2.4}, "N 2p": {"electrons_per_atom": 4.0, "centre_eV": -3.3, "lower_mark_eV": -5.1, "upper_mark_eV": -1.6}}, "shares_within_0.3_eV_of_the_valence_band_top_percent": {"Np 5f": 81, "N 2p": 13, "Ta 5d": 3, "Np 6d": 1, "the rest": 2}, "shares_within_0.3_eV_of_the_conduction_band_bottom_percent": {"Np 5f": 62, "Ta 5d": 22, "N 2p": 10, "Np 6d": 2, "the rest": 4}, "shares_of_the_highest_filled_state_percent": {"Np 5f": 74, "N 2p": 21, "Ta 5d": 2, "Np 6d": 1, "the rest": 2}, "shares_of_the_lowest_empty_state_percent": {"Np 5f": 60, "Ta 5d": 26, "N 2p": 9, "the rest": 4}}, "ground_state": {"method": "r²SCAN", "program": "our DFT code", "energy_above_hull_meV_per_atom": null, "magnetic_order": "antiferromagnetic"}, "notes_on_the_results": {"notes": ["The remaining notes are on the crystal's structure and ground state.", "A run with spin–orbit coupling can settle in several states, so it was started both afresh and from the saved density of a run without the coupling. The start from the density gives the values with the coupling, since it ended 61 meV per Np atom below the fresh start, which had no gap, or one under 0.05 eV. These starts can't rule out a still lower state. Each run that read the density was on our DFT code, and its time includes a repeat of the run that saved it."]}, "run_times": {"this_property": ["Our DFT code, r²SCAN single point with density of states (16 atoms, 135 k-points, 850-point k-mesh for the density of states, spin-polarised): 1.9 min on 16 vCPUs (Intel Xeon)."]}}